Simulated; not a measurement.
{"formula": "MgBeS2", "space_group": "I-42d", "property": "spin–orbit splittings at the band edges", "method": {"name": "r²SCAN with spin–orbit coupling", "program": "dft", "known_error": "In our tests on 11 semiconductors with no atom heavier than tellurium, r²SCAN's split-off energies were typically 5% under the measured ones (in Carrier and Wei, arXiv:cond-mat/0403409), while its gaps are usually too narrow, and its spin splittings have had only one test against measurement (Sakano et al., arXiv:1205.3005)."}, "notes": ["The bands, and so the gap, were made self-consistent with spin–orbit coupling, with no atom moved.", "The remaining notes are on the crystal's structure and ground state.", "The gap in r²SCAN is typically 20 to 30% too narrow, by our tests."], "values": {"r²SCAN_gap_without_the_coupling_eV": 3.66, "r²SCAN_gap_with_the_coupling_eV": 3.64, "valence_top_at": "Γ", "conduction_bottom_at": "Γ", "valence_split_off_energy_eV": 0.087, "valence_spin_splitting_meV": 0, "valence_spin_splitting_coefficient_α_eV_Å": "under 0.05", "conduction_spin_splitting_meV": 0, "conduction_spin_splitting_coefficient_α_eV_Å": "under 0.05"}, "structure": {"cell": {"a": 5.361, "c": 10.105}, "sites": [["Mg", "4a", 0, 0, 0], ["Be", "4b", 0, 0, 0.5], ["S", "8d", 0.2986, 0.25, 0.125]], "relaxed_in": "r²SCAN", "starting_structure": "a calculated one from the Alexandria database"}, "ground_state": {"method": "r²SCAN", "program": "dft", "energy_above_hull_meV_per_atom": 63, "magnetic_order": "none"}, "notes_on_the_results": {"notes": ["Without the coupling, the valence edge at Γ has three levels within 73 meV. With it, the second pair of levels there lies 58 meV lower than the first, and the third 131 meV lower. That fits one threefold level which the crystal field has split, with a split-off energy of 87 meV, though the levels' orbitals weren't examined.", "Without the coupling, the conduction edge isn't a threefold level that lies clear of the other bands, so it gets no split-off energy.", "Spins at the valence edge: the band's two branches lie within 1 meV of each other. Near Γ they have no splitting that is linear in k, or one with a coefficient under 0.05 eV Å.", "Spins at the conduction edge: the band's two branches lie within 1 meV of each other. Near Γ they have no splitting that is linear in k, or one with a coefficient under 0.05 eV Å."]}, "run_times": {"this_property": ["r²SCAN+SOC single point with band energies (8 atoms, 75 k-points, with a search for the band edges over many further k-points): 8 s on 16 vCPUs (AMD EPYC)."]}}